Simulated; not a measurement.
{"formula": "Mg2HgS3", "space_group": "Fdd2", "property": "piezoelectric response", "method": {"name": "r²SCAN, from the Berry phases and stresses of strained cells, the Born charges and the vibrations at Γ, at 0 K", "program": "dft", "known_error": "In our tests of r²SCAN on three crystals like wurtzite, d₃₃ was 2 to 20% from the measured one, and a soft crystal's coefficients, or those whose electrons' and atoms' parts largely cancel, can be much further off."}, "notes": ["The coefficients are the independent ones of one domain, in Voigt's notation, with x along a and y in the plane of a and b. e is for a held strain, and d for a free crystal. Both change sign in the inverted crystal.", "The values leave out spin–orbit coupling.", "The remaining notes are on the crystal's structure and ground state.", "The gap in r²SCAN is typically 20 to 30% too narrow, by our tests."], "values": {"largest_longitudinal_e_C_per_m2": 0.42, "largest_longitudinal_d_pC_per_N": 7.5, "largest_shear_d_pC_per_N": 13.2, "size_of_hydrostatic_d_pC_per_N": 0.0, "largest_longitudinal_g_mV_m_per_N": 86.0, "largest_thickness_coupling_k2_percent": 2.1, "largest_shear_thickness_coupling_k2_percent": 5.7, "largest_clamped_film_e31f_C_per_m2": 0.39, "largest_harvesting_figure_GPa": 1.8, "e_C_per_m2": {"e15": 0.35, "e24": -0.37, "e31": 0.36, "e32": -0.35, "e33": 0.0}, "d_pC_per_N": {"d15": 12.7, "d24": -13.2, "d31": 6.5, "d32": -6.3, "d33": -0.1}, "elastic_constants_GPa": {"C11": 90.4, "C12": 34.5, "C13": 52.3, "C22": 90.6, "C23": 52.2, "C33": 73.5, "C44": 27.8, "C55": 27.9, "C66": 10.3}}, "structure": {"cell": {"a": 8.116, "b": 24.353, "c": 11.504}, "sites": [["Mg", "8a", 0, 0, 0], ["Mg", "8a", 0, 0, 0.4986], ["Mg", "16b", 0.0015, 0.1657, 0.4978], ["Hg", "16b", 0.0004, 0.3312, 0.4989], ["S", "16b", 0, 0.2455, 0.3684], ["S", "16b", 0.0102, 0.0811, 0.875], ["S", "16b", 0.0092, 0.4173, 0.8775]], "relaxed_in": "r²SCAN", "starting_structure": "a calculated one from the Alexandria database"}, "ground_state": {"method": "r²SCAN", "program": "dft", "energy_above_hull_meV_per_atom": 34, "magnetic_order": "none"}, "notes_on_the_results": {"notes": ["The longitudinal e is largest in size along (x, y, z) = (0.00, 0.82, 0.58), at −0.42 C/m². Of that, +0.64 comes from the electrons with the atoms held, and −1.06 from the atoms' shifts.", "A plate's most nearly longitudinal thickness vibration has a coupling k² of up to 2.1%, with the plate's normal along (x, y, z) = (0.00, 0.82, 0.57). Along it, the static permittivity with the cell held is 9.3, and the stiffness against stretching is 96 GPa. A shear thickness vibration's k² is up to 5.7%, with the normal along b. Its motion is along (x, y, z) = (0.00, 0.00, 1.00), with an e of 0.37 C/m² in size and a stiffness at zero field of 27.8 GPa. The static permittivity along that normal is 9.1.", "In a film that its substrate holds in the plane, the transverse coefficient e₃₁,f, which is the charge on its faces for a stretch in the plane, is up to 0.39 C/m² in size, with the film's normal along (x, y, z) = (0.00, 0.81, 0.58). With that normal, e₃₁,f is +0.39 C/m² for any stretch in the plane. Of the +0.39, −0.59 comes from the electrons with the atoms held, and +0.98 from the atoms' shifts. The harvesting figure e₃₁,f²/ε is up to 1.8 GPa, with the normal along (x, y, z) = (0.00, 0.82, 0.58), where the film's relative permittivity is 9.5.", "In size, the largest longitudinal d is 7.5 pC/N, along (x, y, z) = (0.00, 0.81, 0.58). The largest voltage coefficient g of a plate with electrodes on its faces, which is d over the free crystal's permittivity, both along its normal, is 86.0 mV m/N, along (x, y, z) = (0.00, 0.82, 0.57). The largest shear coefficient of any cut is 13.2 pC/N in size, with the field along b, and the shear in a plane that contains the field. The hydrostatic coefficient, which is the polarisation that an equal pressure on all sides gives, is 0.0 pC/N in size. For a field along the polar axis, in whichever sense gives the larger result, the least of the three principal strain coefficients is −6.3 pC/N."]}, "run_times": {"this_property": ["r²SCAN DFPT Γ-point phonons, permittivity and Born charges with their ground state (24 atoms, 32 k-points, further k-points of its own for the field's response): 3.4 min on 16 vCPUs (AMD EPYC).", "r²SCAN single point with Berry-phase polarisation (24 atoms, 4×4×4 k-mesh): 2.6 min on 4 vCPUs (AMD EPYC).", "r²SCAN single point with Berry-phase polarisation, 6 runs (24 atoms, 4×4×4 k-mesh): 69 to 83 s each on 16 vCPUs (AMD EPYC), summing to 7.9 min.", "Together these used 3.2 vCPU-hours."]}}